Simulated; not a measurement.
{"formula": "YAl", "space_group": "Cmcm", "property": "phonon-limited electrical resistivity", "method": {"name": "An attempt at harmonic phonons and their coupling to the electrons by linear response in r²SCAN, without spin–orbit coupling, and then at the Boltzmann equation, whose result our own script scales to the converged plasma energy", "program": "dft", "known_error": "In our tests it gave 0.35 to 1.6 times the measured resistivities of 37 compounds, and typically 0.85 times."}, "notes": ["The DFT code relaxed the crystal again in r²SCAN, where its volume is the same. Linear response gave its harmonic phonons and their coupling to the electrons, on a mesh that stands for a supercell 11 Å wide. The electrons' smearing of 0.4 eV, with which the phonons were calculated, can hide a weak charge-density wave. For the sums over the Fermi surface, the phonons and their coupling were interpolated onto a much denser mesh.", "Spin fluctuations are left out, and if they are strong here they would add to the resistivity."], "caution": "Some of these results are doubtful; see the notes after them.", "structure": {"cell": {"a": 4.372, "b": 11.16, "c": 4.193}, "sites": [["Y", "4c", 0, 0.1407, 0.25], ["Al", "4c", 0, 0.4286, 0.25]], "relaxed_in": "r²SCAN", "starting_structure": "a calculated one from the Materials Project"}, "values": {"resistivity_300K_microohm_cm": null}, "ground_state": {"method": "r²SCAN", "program": "dft", "energy_above_hull_meV_per_atom": 9, "magnetic_order": "ferromagnetic"}, "notes_on_the_results": {"notes": ["No value is given. The ground state has moments, which a run in PBEsol didn't keep, and this calculation is of the crystal without them.", "The run's numbers follow all the same. They may be far off.", "By the Boltzmann equation, phonons give a perfect crystal 49.3 μΩ cm at 300 K, as the inverse of its mean conductivity. It is 62.3 along a, 58.2 along b and 36.2 along c.", "Carriers, in r²SCAN: a plasma energy of 3.22 eV, 0.98 states per eV per atom at the Fermi level, and a root mean square speed of 0.32 × 10⁶ m/s. The plasma energy is a root mean square over directions. It is 3.04 along a, 2.92 along b and 3.65 along c. The density of states is averaged over much less than 0.1 eV, and a mean over that range differs from it.", "Scattering: λ = 0.45, and λ_tr = 0.47 with each collision counted by how much it turns the current. Half of λ_tr comes from phonons under 14.7 meV. The lifetime, by Drude's formula, is 9.59 fs.", "In μΩ cm, the resistivity is 1207 λ_tr over the square of the plasma energy in eV, times 0.95 for how fully 300 K excites the phonons, and times 0.95 for the rest: the current favours the states that scatter least, and the bands change within kT of the Fermi level. With only the temperature and the phonons' excitation changed, as in Ziman's formula, it rises by 0.366% per K at 300 K, and falls to 7.66 μΩ cm at 77 K, where that formula errs high. Half of the resistivity at 77 K comes from phonons under 13.1 meV.", "The mean free path, weighted by the current, is 3.69 nm. A square wire 8 nm wide along c, the best of three directions at right angles, would have 48.0 μΩ cm, if its walls scatter every electron diffusely. Wires in other directions may differ: in our two tests on cubic metals, they gave up to 7% more in NiAl, and about twice as much in ReO₃.", "By Drude's formula, the resistivity is scaled from the plasma energy on the Fermi surface's mesh to the converged one. The mean free path isn't scaled, and its change with the mesh isn't given. With an eighth of the points on the mesh for the Fermi surface, the resistivity comes out within 1%, and the wire's differs by under 1%. The full mesh's density of states is within 3% of the converged one. The phonons' own mesh wasn't refined. The phonons were calculated directly at none of the wavevectors that would double the primitive cell, so an instability there could be missed.", "The remaining notes are on the crystal's structure and ground state.", "The crystal lies 9 meV per atom above another structure of this formula, one built by analogy with a form of TbAl, in space group Pbcm.", "DFT often gives a metal weak moments that the real one lacks, so this one's may not be real."]}, "run_times": {"this_property": ["r²SCAN single point (4 atoms, 120 k-points): 5 s on 4 vCPUs (AMD EPYC).", "r²SCAN relaxation (4 atoms, 420 k-points, 5 steps): 14 s on 4 vCPUs (AMD EPYC).", "r²SCAN relaxation (4 atoms, 2,048 k-points, 3 steps): 10 s on 16 vCPUs (AMD EPYC).", "r²SCAN DFPT electron–phonon coupling with its ground state, Boltzmann resistivity and Eliashberg equations (4 atoms, 405 k-points, 15-point q-mesh, 7,680-point fine k- and q-mesh): 24 min on 16 vCPUs (AMD EPYC).", "Together these used 6.5 vCPU-hours."]}}